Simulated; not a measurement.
{"formula": "Sr3Cu2Zn4", "space_group": "P-6m2", "property": "electric field gradients and quadrupole couplings", "method": {"name": "r²SCAN", "program": "dft", "known_error": "In our tests on 74 crystals, 83 quadrupole couplings of various elements lay typically 10% from the measured ones, and within 25% four times in five, though small ones can be far off."}, "notes": ["The gradients are for atoms at rest. Vzz is the tensor's principal value of largest size. A coupling is the size of eQVzz/h, for the isotope's tabulated quadrupole moment Q (Stone, IAEA, INDC(NDS)-0833, 2021). A site's number counts its element's sites in the structure's order."], "structure": {"cell": {"a": 4.373, "c": 26.327}, "sites": [["Sr", "2g", 0, 0, 0.0769], ["Sr", "2g", 0, 0, 0.2497], ["Sr", "2g", 0, 0, 0.414], ["Cu", "1c", "1/3", "2/3", 0], ["Cu", "1e", "2/3", "1/3", 0], ["Cu", "2h", "1/3", "2/3", 0.3321], ["Zn", "1d", "1/3", "2/3", 0.5], ["Zn", "1f", "2/3", "1/3", 0.5], ["Zn", "2h", "1/3", "2/3", 0.164], ["Zn", "2i", "2/3", "1/3", 0.1644], ["Zn", "2i", "2/3", "1/3", 0.332]], "relaxed_in": "r²SCAN", "starting_structure": "a calculated one from the Alexandria database"}, "values": {"sites": {"Sr1": {"Vzz_1e21_V_per_m2": -2.69, "asymmetry": 0.0, "isotope": "87Sr", "quadrupole_coupling_size_MHz": 19.8, "highest_NQR_line_MHz": 3.31}, "Sr2": {"Vzz_1e21_V_per_m2": -2.65, "asymmetry": 0.0, "isotope": "87Sr", "quadrupole_coupling_size_MHz": 19.6, "highest_NQR_line_MHz": 3.26}, "Sr3": {"Vzz_1e21_V_per_m2": -2.9, "asymmetry": 0.0, "isotope": "87Sr", "quadrupole_coupling_size_MHz": 21.4, "highest_NQR_line_MHz": 3.57}, "Cu1": {"Vzz_1e21_V_per_m2": 4.23, "asymmetry": 0.0, "Vzz_axis": "along c", "isotope": "63Cu", "quadrupole_coupling_size_MHz": 22.5, "highest_NQR_line_MHz": 11.2}, "Cu2": {"Vzz_1e21_V_per_m2": 4.17, "asymmetry": 0.0, "Vzz_axis": "along c", "isotope": "63Cu", "quadrupole_coupling_size_MHz": 22.2, "highest_NQR_line_MHz": 11.1}, "Cu3": {"Vzz_1e21_V_per_m2": 3.95, "asymmetry": 0.0, "Vzz_axis": "along c", "isotope": "63Cu", "quadrupole_coupling_size_MHz": 21.0, "highest_NQR_line_MHz": 10.5}, "Zn1": {"Vzz_1e21_V_per_m2": 5.99, "asymmetry": 0.0, "isotope": "67Zn", "quadrupole_coupling_size_MHz": 17.7, "highest_NQR_line_MHz": 5.3}, "Zn2": {"Vzz_1e21_V_per_m2": 5.02, "asymmetry": 0.0, "isotope": "67Zn", "quadrupole_coupling_size_MHz": 14.8, "highest_NQR_line_MHz": 4.44}, "Zn3": {"Vzz_1e21_V_per_m2": 5.4, "asymmetry": 0.0, "isotope": "67Zn", "quadrupole_coupling_size_MHz": 15.9, "highest_NQR_line_MHz": 4.78}, "Zn4": {"Vzz_1e21_V_per_m2": 4.94, "asymmetry": 0.0, "isotope": "67Zn", "quadrupole_coupling_size_MHz": 14.6, "highest_NQR_line_MHz": 4.37}, "Zn5": {"Vzz_1e21_V_per_m2": 6.44, "asymmetry": 0.0, "isotope": "67Zn", "quadrupole_coupling_size_MHz": 19.0, "highest_NQR_line_MHz": 5.7}}}, "ground_state": {"method": "r²SCAN", "program": "dft", "energy_above_hull_meV_per_atom": 29, "magnetic_order": "none"}, "notes_on_the_results": {"notes": ["By Löwdin's projections, Cu1's d orbitals hold 9.80 electrons, and dxy + dx²−y² − (dxz + dyz)/2 − dz² is −0.01, with z along the axis of Vzz; Cu2's d orbitals hold 9.80 electrons, and dxy + dx²−y² − (dxz + dyz)/2 − dz² is −0.01, with z along the axis of Vzz; Cu3's d orbitals hold 9.81 electrons, and dxy + dx²−y² − (dxz + dyz)/2 − dz² is −0.01, with z along the axis of Vzz. These counts move charge from anions to cations, so they compare only between sites with like neighbours, and to about 0.03 electron. A positive imbalance makes Vzz more positive, but uneven p orbitals, which aren't counted, often outweigh it.", "At Sr1, Sr2, Sr3, Zn1, Zn2, Zn3, Zn4 and Zn5, a coarser mesh of k-points may change the gradient by up to a quarter, or by 0.04 × 10²¹ V/m² where it is small."]}, "run_times": {"this_property": ["r²SCAN single point with electric field gradients (18 atoms, 675 k-points): 25 s on 16 vCPUs (AMD EPYC).", "r²SCAN single point with electric field gradients (18 atoms, 242 k-points): 2.0 min on 4 vCPUs (Intel Xeon).", "r²SCAN single point (18 atoms, 242 k-points): 2.4 min on 4 vCPUs (Intel Xeon).", "Together these used 24 vCPU-minutes."]}}